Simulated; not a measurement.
{"formula": "CaAl7", "space_group": "Fm-3m", "property": "Bader charges", "method": {"name": "r²SCAN, with Bader's analysis of the density", "program": "our DFT code", "known_error": "In our tests on over 100 crystals, our DFT code's and VASP's mean charges of an element differed by 0.01 e in the median, and by about 0.3 e at most, in perchlorates, where our DFT code's match a calculation with all the electrons."}, "notes": ["Sites are numbered by element in the order of the structure's list, and are given only where an element's atoms differ by 0.05 e or more.", "A Bader charge is not an oxidation state: in a salt it's usually smaller, and in an alloy it also counts how the atoms share the space.", "Our own script averages the atoms' charges, and gives any maximum of the density on a bond between two like atoms of a non-metal or metalloid to those atoms.", "Electrons between the atoms, as in an electride, count as an atom's unless the density has a maximum there."], "values": {"mean_charges_e": {"Ca": 1.08, "Al": -0.15}, "charges_of_unlike_sites_e": {"Al1": 0.04, "Al2": -0.19}, "mean_basin_volumes_Å3": {"Ca": 12.2, "Al": 18.7}}, "structure": {"cell": {"a": 8.301}, "sites": [["Ca", "4a", 0, 0, 0], ["Al", "4b", 0.5, 0.5, 0.5], ["Al", "24d", 0, 0.25, 0.25]], "relaxed_in": "r²SCAN", "starting_structure": "a calculated one from the Alexandria database"}, "ground_state": {"method": "r²SCAN", "program": "our DFT code", "energy_above_hull_meV_per_atom": 147, "magnetic_order": "none"}, "run_times": {"this_property": ["Our DFT code, r²SCAN single point with Bader charges (8 atoms, 9×9×9 k-mesh): 11 s on 4 vCPUs (Intel Xeon)."]}}